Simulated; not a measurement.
{"reaction": "ZrMeCl3 → ZrCl3 + Me", "what": "Loss of Me from trichloro(methyl)zirconium as a radical, in the gas", "ligands": {"Me": "methyl"}, "about": "Each species is calculated as one uncharged molecule in vacuum, in its lowest form found, whatever its form in a real solid, liquid or vapour. Molecules are chosen to fill series, and some have never been made.", "series": ["Loss of Me from MMeCl3 as a radical, in the gas", "Loss of X from ZrCl3X as a radical, in the gas", "Loss of Me from ZrMeZ3 as a radical, in the gas"], "method": {"program": "The DFT code, in Gaussian basis sets, with all electrons and scalar relativity (X2C).", "structures": "Shapes, conformers and spins were searched with the learned potential OrbMol-v2. The lowest few of each spin were then relaxed in PBE0-D3(BJ), which also gave the harmonic vibrations. That used x2c-TZVPPall on C and H, and the energies' basis on other atoms.", "energies": "Single points on those structures, each with a search for lower electronic states, in x2c-TZVPPall (quadruple zeta from K on) with added diffuse functions, and with no counterpoise correction. Open shells are unrestricted, and so is a singlet where that lowers it. Each species has the spin that is lowest in ωB97M-V, which is the main method. ωB97M(2) is a double hybrid. Its second-order term can fail badly for a partly filled d shell, above all in the first row.", "CCSD(T)": "On restricted Hartree–Fock orbitals, in x2c-TZVPPall, plus MP2's change on going to x2c-QZVPPall with added diffuse functions. Hf to Hg instead have cc-pwCVTZ-PP and cc-pwCVQZ-PP, with core potentials. The valence is correlated, with any shells just under it, and the rest is frozen. It isn't extrapolated to a complete basis.", "thermal_terms": "An ideal gas at 1 bar, of rigid rotors with PBE0-D3(BJ)'s unscaled harmonic vibrations. The entropy of modes under about 100 cm⁻¹ is damped by Grimme's formula. Only one conformer counts, so entropies and free energies of floppy molecules are rough. All the methods share these terms, and the spin–orbit shift.", "charges_and_bond_orders": "Intrinsic charges and spin populations come from the DFT code's own form of intrinsic atomic orbitals, and bond orders are Wiberg–Mayer indices in similar orbitals.", "spin_orbit_coupling": "Its shift is that of self-consistent two-component PBE0, in a triple-zeta basis with spin–orbit core potentials on heavy atoms. A light degenerate radical has its first-order lowering instead, and a free F, Cl or Br atom has its hydride's shift plus that lowering (an atom's from the DFT code's built-in PBE atom)."}, "check_against_measurements": "This reaction counts as unchecked, as the check had too few cases like it. On 30 measured transition metals' bond enthalpies (nearly all to F, Cl or methyl, and none of them to Zr or Hf), ωB97M-V is off by a mean of 18 kJ/mol (4.8%), and passes the marks that were set beforehand.", "check_of_the_search": "Of 139 random reactions that were searched again, with 2.5 times the effort and other random starts, 0 of 263 species and 2 of 32 saddles came out over 4 kJ/mol lower. The largest fall in a barrier was 41 kJ/mol (13%). The reaction enthalpies moved by a mean of 0.1 kJ/mol (0.04%). That leaves out 1 whose repeat hadn't ended.", "products_less_reactants": {"enthalpy_at_298_K_kJ_per_mol": {"ωB97M-V": 293.9, "PBE0-D3(BJ)": 289.0, "r²SCAN-D4": 279.6, "ωB97M(2)": 293.4, "CCSD(T)": 291.5}, "agreement": "The 5 values agree on its sign. They span 14 kJ/mol, or 5% of ωB97M-V's.", "its_parts_kJ_per_mol": {"ωB97M-V electronic energy": 302.9, "spin–orbit shift": -0.1, "PBE0-D3(BJ) zero-point energy": -12.3, "heating to 298 K": 3.4}, "PBE0-D3(BJ)_entropy_at_298_K_J_per_mol_K": 148, "ωB97M-V_Gibbs_energy_at_1_bar_kJ_per_mol": {"298 K": 250, "500 K": 220, "700 K": 191}, "D3(BJ)_dispersion's_part_of_PBE0's_value_kJ_per_mol": 8.8}, "the_broken_bond_in_PBE0-D3(BJ)": {"ligand": "Me", "distances_Å": {"Zr–C": 2.174}, "bond_order": 0.94, "relaxed_force_constant_N_per_m": 206, "ligand's_intrinsic_charge_e": -0.3, "ligand's_Bader_charge_e": -0.46, "electronic_energy_to_part_the_unrelaxed_fragments_kJ_per_mol": 345, "their_relaxation_afterwards_kJ_per_mol": {"the rest": -13, "the ligand": -34}}, "ceilings_on_the_rate": {"method": "A rough ceiling, as no path was searched: the equilibrium constant, times the rate at which the two products would rejoin if every collision of hard spheres 5 Å across did so, and at most kT/h. A barrier to rejoining, a change of spin or the need to line up makes the real rate lower, perhaps by powers of ten. It's the forward rate alone, in the high-pressure limit, so a small molecule at a reactor's pressure can be far slower, and a surface far faster. The rates aren't checked against measurements, and an error of 10 kJ/mol changes one 8-fold at 300 °C. The methods share their entropies, whose error can be tenfold too, and isn't in the spread.", "200 °C": {"log10_of_the_rate_per_s": {"ωB97M-V": -14.7, "PBE0-D3(BJ)": -14.2, "r²SCAN-D4": -13.1, "ωB97M(2)": -14.6, "CCSD(T)": -14.4}, "spread_across_methods_in_powers_of_ten": 1.6, "in_ωB97M-V": {"set_by": "the products' parting", "ΔH_kJ_per_mol": 293, "log10_of_the_prefactor_of_exp(−ΔH/RT)_per_s": 17.6}}, "300 °C": {"log10_of_the_rate_per_s": {"ωB97M-V": -9.1, "PBE0-D3(BJ)": -8.6, "r²SCAN-D4": -7.8, "ωB97M(2)": -9.0, "CCSD(T)": -8.9}, "spread_across_methods_in_powers_of_ten": 1.3, "in_ωB97M-V": {"set_by": "the products' parting", "ΔH_kJ_per_mol": 292, "log10_of_the_prefactor_of_exp(−ΔH/RT)_per_s": 17.5}}, "400 °C": {"log10_of_the_rate_per_s": {"ωB97M-V": -5.2, "PBE0-D3(BJ)": -4.8, "r²SCAN-D4": -4.0, "ωB97M(2)": -5.1, "CCSD(T)": -5.0}, "spread_across_methods_in_powers_of_ten": 1.1, "in_ωB97M-V": {"set_by": "the products' parting", "ΔH_kJ_per_mol": 291, "log10_of_the_prefactor_of_exp(−ΔH/RT)_per_s": 17.4}}}, "species": [{"species": "ZrMeCl3", "name": "trichloro(methyl)zirconium", "formula": "CH3Cl3Zr", "spin": "singlet", "starts_relaxed": {"by the learned potential": 16, "by DFT, until clearly higher": 3}, "in_PBE0-D3(BJ)": {"bonds_to_the_centre": [{"ligand": "Me", "count": 1, "distances_Å": {"Zr–C": 2.174}, "bond_order": 0.94, "relaxed_force_constant_N_per_m": 206, "ligand's_intrinsic_charge_e": -0.3}, {"ligand": "Cl", "count": 3, "distances_Å": {"Zr–Cl": 2.329}, "bond_order": 1.04, "relaxed_force_constant_N_per_m": 237, "ligand's_intrinsic_charge_e": -0.34}], "angles_degrees": {"C–Zr–Cl": [105, 106], "Cl–Zr–Cl": [113]}, "centre's_charge_e": {"intrinsic": 1.33, "Bader": 2.32}, "dipole_moment_D": 1.32, "highest_filled_level_eV": -8.56, "orbital_gap_eV": 6.29, "zero_point_energy_kJ_per_mol": 99.1, "entropy_at_298_K_J_per_mol_K": 389, "strongest_harmonic_infrared_bands_[cm⁻¹,km/mol]": [[375, 17], [408, 162], [499, 98], [525, 67], [1402, 17]], "atoms_Å": "Zr 0.000 0.000 0.000; C -1.332 0.640 1.594; H -1.924 -0.204 1.963; H -2.017 1.413 1.232; H -0.756 1.051 2.430; Cl 1.154 1.915 -0.649; Cl 1.376 -1.621 0.950; Cl -1.387 -0.843 -1.670"}}, {"species": "ZrCl3", "name": "zirconium trichloride", "formula": "Cl3Zr", "spin": "doublet", "⟨S²⟩_in_ωB97M-V": 0.751, "starts_relaxed": {"by the learned potential": 16, "by DFT, until clearly higher": 5}, "in_PBE0-D3(BJ)": {"bonds_to_the_centre": [{"ligand": "Cl", "count": 3, "distances_Å": {"Zr–Cl": 2.327}, "bond_order": 1.03, "relaxed_force_constant_N_per_m": 235, "ligand's_intrinsic_charge_e": -0.36}], "angles_degrees": {"Cl–Zr–Cl": [120]}, "centre's_charge_e": {"intrinsic": 1.07, "Bader": 1.92}, "centre's_intrinsic_spin_population": 1.05, "dipole_moment_D": 0.0, "highest_filled_level_eV": -6.25, "orbital_gap_eV": 3.61, "zero_point_energy_kJ_per_mol": 8.6, "entropy_at_298_K_J_per_mol_K": 342, "strongest_harmonic_infrared_bands_[cm⁻¹,km/mol]": [[423, 245]], "atoms_Å": "Zr 0.000 0.000 0.000; Cl 0.529 -2.262 0.126; Cl -2.108 0.664 -0.728; Cl 1.581 1.598 0.600"}}, {"species": "Me", "name": "methyl radical", "formula": "CH3", "smiles": "[CH3]", "spin": "doublet", "⟨S²⟩_in_ωB97M-V": 0.753}], "run_times": ["search over shapes, conformers and spins, with the learned potential OrbMol-v2, 3 runs (4 to 8 atoms): 11 to 25 s each on 4 vCPUs (AMD EPYC).", "PBE0-D3(BJ) relaxations and vibrations, in the DFT code, 3 runs (4 to 8 atoms): 14 to 442 s each on 4 vCPUs (AMD EPYC, Intel Xeon).", "single points in four functionals, with PBE0's charges and bond orders, in the DFT code, 3 runs (4 to 8 atoms): 15 to 96 s each on 4 vCPUs (AMD EPYC).", "PBE0 single points without and with spin–orbit coupling, in the DFT code, 3 runs (4 to 8 atoms): 3 to 27 s each on 4 vCPUs (AMD EPYC).", "CCSD(T) in a triple-zeta basis, and MP2 in a quadruple-zeta one, in the DFT code (8 atoms): 43 s on 16 vCPUs (AMD EPYC).", "CCSD(T) in a triple-zeta basis, and MP2 in a quadruple-zeta one, in the DFT code (4 atoms): 82 s on 8 vCPUs (AMD EPYC).", "CCSD(T) in a triple-zeta basis, and MP2 in a quadruple-zeta one, in the DFT code (4 atoms): 4 s on 4 vCPUs (AMD EPYC).", "PBE0-D3(BJ) single points of the two unrelaxed fragments, in the DFT code (4 atoms): 15 s on 4 vCPUs (AMD EPYC)."]}